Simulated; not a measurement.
{"formula": "PaCo2Ir", "space_group": "P4/mmm", "property": "Mössbauer parameters", "of": {"nucleus": "193Ir"}, "method": {"name": "r²SCAN", "program": "dft", "known_error": "These runs use the DFT code's usual PAW data, as the ground state did."}, "notes": ["The hyperfine field rests on the calculated magnetic order, leaves out its orbital and dipolar parts, which can be as large, and isn't given as a value. It has hardly been tested at this nucleus, and may be several times off.", "Spin–orbit coupling is left out, which can move the gradients at and beside Pa and Ir. In our tests it moved some heavy elements' by next to nothing, and Bi's in Bi₂Se₃ by over half.", "The gradients are those of the magnetic state, whose order, uneven filling of the orbitals or slight distortion can give a site a gradient or an asymmetry that the structure's symmetry forbids.", "The remaining notes are on the crystal's structure and ground state.", "Few compounds of Pa have been made, so a missing competing phase is likelier than usual.", "r²SCAN puts the magnetic metals Cr, Fe and Co too low in energy beside many of their compounds, so one that has been made can seem unstable, most of all where that element is among its competing phases.", "A partly filled 5f shell has several states in r²SCAN, and a calculation can end in one that is up to 0.1 eV per atom above the lowest, with another gap and another ranking of the magnetic orders. In our tests, r²SCAN's volumes for metals with moments on uranium, plutonium or americium ran from 6% too small to 15% too large.", "The ground state's moments on protactinium are the spins alone, without the orbital moments that spin–orbit coupling brings. The real moments on protactinium, and their order, may be quite different, and in many such metals they vanish.", "DFT can miss strong correlation in the 5f bands of protactinium, so the real states at the Fermi level may be quite different.", "r²SCAN can give a metal moments that are too large, or that the real one lacks, and can choose the wrong order."], "structure": {"cell": {"a": 3.935, "c": 3.861}, "sites": [["Pa", "1a", 0, 0, 0], ["Co", "2e", 0, 0.5, 0.5], ["Ir", "1c", 0.5, 0.5, 0]], "relaxed_in": "r²SCAN", "starting_structure": "a calculated one from the Open Quantum Materials Database"}, "values": {"sites": {"Ir": {"isomer_shift_mm_per_s": 1.47, "quadrupole_splitting_mm_per_s": -3.24, "Vzz_1e21_V_per_m2": -21.0, "asymmetry": 0, "Vzz_axis": "along c", "contact_hyperfine_field_T": null}}}, "ground_state": {"method": "r²SCAN", "program": "dft", "energy_above_hull_meV_per_atom": 77, "magnetic_order": "ferromagnetic"}, "notes_on_the_results": {"notes": ["The parameters are for atoms at rest. Velocities are for the γ ray of 73 keV. The splitting has the sign of eQVzz, for the ground level's tabulated quadrupole moment Q of +751 mb (Stone, IAEA, INDC(NDS)-0833, 2021).", "At Ir the calculation gives a contact hyperfine field of −99.0 T, counted as positive along the crystal's net spin moment.", "By Löwdin's projections in the DFT code, Ir's d orbitals hold 7.90 electrons, and dxy + dx²−y² − (dxz + dyz)/2 − dz² is −0.07, with z along the axis of Vzz. These counts move charge from anions to cations, so they compare only between sites with like neighbours, and to about 0.03 electron. A positive imbalance makes Vzz more positive, but uneven p orbitals, which aren't counted, often outweigh it.", "The isomer shift is against Ir metal, from the density at the nucleus by a straight line that is fitted to the measured shifts of 7 sites. So few sites make the known error itself unsure, and five of them are complex ions, which we calculated in salts of our own choice."]}, "run_times": {"this_property": ["r²SCAN single point with electric field gradients (4 atoms, 16,000 k-points, spin-polarised): 62 s on 16 vCPUs (Intel Xeon).", "r²SCAN single point with electric field gradients on a coarser k-mesh as a check (4 atoms, 6,300 k-points, spin-polarised): 1.7 min on 4 vCPUs (Intel Xeon).", "r²SCAN single point (4 atoms, 3,528 k-points, spin-polarised): 2.1 min on 4 vCPUs (Intel Xeon).", "Together these used 32 vCPU-minutes."]}}